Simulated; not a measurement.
{"formula": "La9In3N2", "space_group": "P-3m1", "property": "phonon-limited electrical resistivity", "method": {"name": "Harmonic phonons and their coupling to each spin's electrons by linear response in PBEsol, without spin–orbit coupling, and then the Boltzmann equation with the spins held in the ground state's order, whose result our own script scales to the converged plasma energies", "program": "dft", "known_error": "It leaves out magnons and disorder of the spins, and in our tests it gave 0.24 to 0.79 times the measured resistivities of seven magnets that are ordered at 300 K, and Fe's current a polarisation of 21%, against 77% measured in a film (arXiv:2412.20531)."}, "notes": ["The mesh of phonons stands for a supercell 15 Å wide.", "The resistivity that is given without an axis is the inverse of the conductivity's mean over directions, any mean free path is a mean too, and each plasma energy a root mean square.", "The current is shared between the spins by Ziman's formula, as if only phonons scattered, and no collision flipped a spin.", "Magnons and disorder of the spins are left out. They add to the resistivity and mix the two spins' currents, the more so the nearer the ordering temperature is, which isn't calculated here.", "A magnet's phonons are interpolated plainly, with no correction from the mesh for the Fermi surface, which can put λ a fifth or more off.", "These numbers are for spins that are held in order, which can itself make directions differ. If the real crystal orders only below 300 K, or not at all, then at 300 K its current isn't polarised, and any disordered moments may scatter more than the phonons do.", "It's in PBEsol since we don't run r²SCAN's linear response on magnets."], "caution": "Some of these results are doubtful; see the notes after them.", "structure": {"cell": {"a": 7.26, "c": 8.89}, "sites": [["La", "3e", 0.5, 0, 0], ["La", "6i", 0.1718, 0.8282, 0.3278], ["In", "1a", 0, 0, 0], ["In", "2d", "1/3", "2/3", 0.6662], ["N", "2d", "1/3", "2/3", 0.1715]], "relaxed_in": "r²SCAN", "starting_structure": "a calculated one from the Alexandria database"}, "values": {"resistivity_300K_microohm_cm": 61, "resistivity_by_axis_300K_microohm_cm": {"a": 66, "c": 53}, "current_weighted_mean_free_path_300K_nm": 4.3, "currents_spin_polarisation_towards_the_majority_percent": -3, "largest_size_of_that_polarisation_along_any_direction_percent": 5, "carriers_by_spin": {"majority": {"plasma_energy_eV": 1.9, "states_at_fermi_level_per_eV_per_atom": 0.29, "electron_phonon_coupling_lambda": 0.41, "transport_electron_phonon_coupling": 0.41}, "minority": {"plasma_energy_eV": 2.0, "states_at_fermi_level_per_eV_per_atom": 0.34, "electron_phonon_coupling_lambda": 0.45, "transport_electron_phonon_coupling": 0.43}}}, "ground_state": {"method": "r²SCAN", "program": "dft", "energy_above_hull_meV_per_atom": 34, "magnetic_order": "ferromagnetic", "kind_of_order_is_decided_in_this_method": false}, "notes_on_the_results": {"notes": ["The values aren't for the structure given, but for the one to which it relaxes again in PBEsol, where its volume is 5.0% smaller. The moments within its atoms' spheres are 19% below the ground state's, and its net moment is 1.29 μB per formula unit, against the ground state's 1.62.", "Any mean free path isn't scaled to the converged plasma energies, and its convergence wasn't checked. With an eighth of the points on the mesh for the Fermi surface, the resistivity differs by up to 11%. For a spin that carries much of the current, the density of states on the mesh for the Fermi surface is 4% below the converged one, so λ is probably about as much too low. The phonons' own mesh wasn't refined. The phonons were calculated directly at none of the wavevectors that would double the primitive cell, so an instability there could be missed.", "The remaining notes are on the crystal's structure and ground state.", "The magnetic order is undecided, since a rougher run with opposed spins, which are slight within the atomic spheres, ended near or below parallel spins and wasn't followed up. DFT often gives a metal weak moments that the real one lacks, so this one's may not be real."]}, "run_times": {"this_property": ["PBEsol single point (14 atoms, 36 k-points, spin-polarised): 36 s on 4 vCPUs (Intel Xeon).", "PBEsol single point (14 atoms, 288 k-points, spin-polarised): 9 s on 16 vCPUs (AMD EPYC).", "PBEsol relaxation (14 atoms, 5×5×5 k-mesh, spin-polarised, 5 steps): 10 s on 16 vCPUs (AMD EPYC).", "PBEsol DFPT electron–phonon coupling with its ground state and Boltzmann resistivity (14 atoms, 72 k-points, 9-point q-mesh, 1,944-point fine k- and q-mesh, spin-polarised): 88 min on 60 vCPUs (Intel Xeon).", "Together these used 88 vCPU-hours."]}}